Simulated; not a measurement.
{"formula": "CuAu5In2", "space_group": "Pbam", "property": "optical response and colour of a metal", "method": {"name": "r²SCAN", "program": "dft", "known_error": "In our tests on 21 metals, its reflectance near 633 nm missed the measured one by 4 percentage points in the median, but by 19 to 28 in copper, TiN and AuAl₂, and in an earlier test by 38 in VN."}, "notes": ["The spectrum is that of independent particles, without local fields or spin–orbit coupling. The free electrons' damping isn't calculated, but taken as 0.1 eV. The transitions between bands are smeared by 0.1 eV, and their lifetimes, which would smooth peaks and dips, are left out.", "A reflectance is a flat surface's at normal incidence, and the colour is that of its mirror reflection in daylight. They and ε are means over polarisations. The film is free-standing and has that mean ε, and the sunlight is AM1.5G. The sphere is far smaller than the wavelength, and a value for a range is a mean over photon energy.", "r²SCAN puts the filled d bands of Au too high, so any transitions from them begin too low, in a true metal by some tenths of an eV.", "The lowest plasmon is taken as the first energy at which ε₁ rises through zero with an ε₂ under 2, or under 5 if that zero is sharp."], "values": {"unscreened_plasma_energy_of_free_electrons_eV": 7.17, "least_unscreened_plasma_energy_over_polarisations_eV": 6.88, "polarisation_of_plasmon_and_onset": "none, as they are those of the mean ε", "lowest_plasmon_eV": null, "interband_onset_eV": null, "reflectance_percent": {"450 nm": 64, "550 nm": 71, "633 nm": 75, "650 nm": 75}, "permittivity_at_633_nm": {"ε1": -16, "ε2": 14}, "interband_ε2": {"0.5 eV": 110, "0.75 eV": 43, "1 eV": 25, "1.25 eV": 19, "1.5 eV": 17, "2 eV": 13, "3 eV": 7.6, "5 eV": 4.5}, "plasmonic_quality_−ε1/ε2_at_633_nm": 1.2, "colour_CIELAB": {"L*": 87, "a*": 1, "b*": 6, "C*": 6}, "sunlight_absorbed_by_an_opaque_piece_percent": 22, "daylight_through_a_10_nm_film_percent": 29, "width_of_hyperbolic_range_eV": 0.0, "absorption_of_a_small_sphere_in_water_um2_per_um3": {"400 to 700 nm": 20, "700 to 1350 nm": 2.6}, "mean_interband_ε2_from_800_to_2500_nm": 36}, "structure": {"cell": {"a": 5.694, "b": 11.601, "c": 4.326}, "sites": [["Cu", "2a", 0, 0, 0], ["Au", "2c", 0, 0.5, 0], ["Au", "4g", 0.0122, 0.2363, 0], ["Au", "4h", 0.1997, 0.9033, 0.5], ["In", "4h", 0.2055, 0.6416, 0.5]], "relaxed_in": "r²SCAN", "starting_structure": "a calculated one from the Alexandria database"}, "ground_state": {"method": "r²SCAN", "program": "dft", "energy_above_hull_meV_per_atom": 46, "magnetic_order": "none"}, "notes_on_the_results": {"notes": ["The free electrons' plasma energy is 7.17 eV (6.9 along a, 7.2 along b and 7.4 along c). The mean ε₁ first rises through zero at 9.72 eV, but with an ε₂ of 2.3 that is too damped to count as a plasmon. With such a loss a zero counts only if its width is under a fifth of its energy, and this one's width is more than that energy. The mean ε has no plasmon up to 22 eV.", "The mean ε₂ of the transitions between bands is already over 1 at 0.3 eV, the lowest energy that is looked at, so no onset is given.", "At 633 nm, depending on the polarisation, it reflects 74% along a, 77% along b and 73% along c, a contrast of 3 points by the unrounded values.", "The absorption of a small sphere of it in water has no strong, clear peak between 0.5 and 5 eV, but rises to 93 μm² per μm³ by 5 eV. The sphere's plasmon needs ε₁ near −3.5 and a small ε₂."]}, "run_times": {"this_property": ["r²SCAN single point with independent-particle optics (16 atoms, 216 k-points, 228 bands, k·p interpolation between the k-points): 3.4 min on 4 vCPUs (AMD EPYC)."]}}